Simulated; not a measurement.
{"formula": "Fr5PaO5", "space_group": "C2/m", "property": "spin–orbit splittings at the band edges", "method": {"name": "r²SCAN with spin–orbit coupling", "program": "dft", "known_error": "In our tests on 11 semiconductors with no atom heavier than tellurium, r²SCAN's split-off energies were typically 5% under the measured ones (in Carrier and Wei, arXiv:cond-mat/0403409), while its gaps are usually too narrow, and its spin splittings have had only one test against measurement (Sakano et al., arXiv:1205.3005)."}, "notes": ["The bands, and so the gap, were made self-consistent with spin–orbit coupling, with no atom moved.", "The crystal has an inversion, which with time reversal keeps every level twofold, so no band's spins are split.", "Coordinates of k are in the reciprocal axes of the conventional cell.", "The remaining notes are on the crystal's structure and ground state.", "Nearly all the compounds of Fr from which the hull is built are copies of like elements' compounds, so a missing competing phase is likelier than usual.", "Few compounds of Pa have been made, so a missing competing phase is likelier than usual.", "Where empty 5f levels set the gap, that in r²SCAN+rVV10 can be far narrower than a hybrid functional's, and we haven't tested it against measurement.", "With spin–orbit coupling a gap in r²SCAN+rVV10 is usually too narrow, so it needn't be nearer the real one than the gap without."], "values": {"r²SCAN_gap_without_the_coupling_eV": 1.51, "r²SCAN_gap_with_the_coupling_eV": 1.4, "valence_top_at": "zone-boundary point k = (1, 0, 0)", "conduction_bottom_at": "Γ", "valence_spin_splitting_meV": 0, "valence_spin_splitting_coefficient_α_eV_Å": 0, "conduction_spin_splitting_meV": 0, "conduction_spin_splitting_coefficient_α_eV_Å": 0}, "structure": {"cell": {"a": 13.644, "b": 5.449, "c": 8.295, "beta": 109.93}, "sites": [["Fr", "2a", 0, 0, 0], ["Fr", "4i", 0.3209, 0, 0.1865], ["Fr", "4i", 0.3329, 0, 0.6741], ["Pa", "2c", 0, 0, 0.5], ["O", "2d", 0, 0.5, 0.5], ["O", "4i", 0.1088, 0, 0.7497], ["O", "4i", 0.1225, 0, 0.3971]], "relaxed_in": "r²SCAN+rVV10", "starting_structure": "a guess, made by putting other elements into another crystal's structure, with its cell estimated from like compounds, by learned potentials and a fit to DFT's volumes"}, "ground_state": {"method": "r²SCAN+rVV10", "program": "dft", "energy_above_hull_meV_per_atom": 0, "magnetic_order": "none"}, "notes_on_the_results": {"notes": ["Without the coupling, neither edge is a threefold level that lies clear of the other bands, so no split-off energy is given."]}, "run_times": {"this_property": ["r²SCAN single point, 2 runs (11 atoms): 16 s (36 k-points) and 47 s (144 k-points) on 4 vCPUs (Intel Xeon).", "r²SCAN single point with band energies (11 atoms, 36 k-points, bands at 86 k-points): 8 s on 16 vCPUs (AMD EPYC).", "r²SCAN single point with band energies (11 atoms, 36 k-points, bands at 10 k-points): 19 s on 4 vCPUs (Intel Xeon).", "r²SCAN+SOC single point with band energies (11 atoms, 36 k-points, with a search for the band edges over many further k-points): 4.3 min on 16 vCPUs (AMD EPYC).", "Together these used 76 vCPU-minutes."]}}